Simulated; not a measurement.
{"formula": "Cs2ReBr6", "space_group": "Fm-3m", "property": "band gap", "method": {"name": "HSE06, without phonons or spin–orbit coupling", "program": "dft", "known_error": "In our one test on a magnet of a 4d or 5d metal HSE06's gap was about 2 eV wider than the measured one, and in 44 magnetic insulators of 3d metals it missed by 0.7 eV on average."}, "notes": ["Whether the gap is direct is judged in the zone of the magnetic cell, which is twice as large as the crystal's primitive cell and folds its bands.", "Excitations within a partly filled d shell can absorb light far below this gap.", "Spin–orbit coupling, which is left out, may change this gap.", "The remaining notes are on the crystal's structure and ground state.", "The magnetic orders were compared without spin–orbit coupling, which is strong on Re, and can change which is lowest.", "r²SCAN+rVV10 can choose the wrong magnetic order, or give one to a crystal that really has none."], "structure": {"cell": {"a": 10.636}, "sites": [["Cs", "8c", 0.25, 0.25, 0.25], ["Re", "4a", 0, 0, 0], ["Br", "24e", 0.2373, 0, 0]], "relaxed_in": "r²SCAN+rVV10", "starting_structure": "a calculated one, made by putting other elements into a structure from the Materials Project or the Crystallography Open Database and relaxing it with the learned potential PET-OMat"}, "values": {"band_gap_eV": 2.71, "gap_type": "indirect", "least_direct_gap_eV": 2.87, "band_gap_with_spin_orbit_eV": null}, "ground_state": {"method": "r²SCAN+rVV10", "program": "dft", "energy_above_hull_meV_per_atom": 0, "band_gap_eV": 1.73, "band_gap_with_spin_orbit_eV": 1.7, "magnetic_order": "antiferromagnetic"}, "notes_on_the_results": {"notes": ["HSE06 with spin–orbit coupling isn't set up here for magnets. The change that the coupling makes in r²SCAN+rVV10 would leave a gap of 2.68 eV, but what it does to this partly filled shell there needn't hold in HSE06."]}, "run_times": {"this_property": ["HSE06 single point with band energies (18 atoms, 18 k-points, bands at 6 k-points, spin-polarised): 86 s on 16 vCPUs (Intel Xeon)."]}}